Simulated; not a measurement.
{"formula": "Zr2VSi2", "space_group": "P4/mbm", "property": "altermagnetism and spin splitting", "method": {"name": "r²SCAN", "program": "dft", "known_error": "Its classing of a given order agreed with a second analysis for all 137 antiferromagnets in our tests, so it is as sure as the calculated order and structure."}, "notes": ["The remaining notes are on the crystal's structure and ground state.", "r²SCAN can give a metal moments that are too large, or that the real one lacks, and can choose the wrong order."], "structure": {"cell": {"a": 6.696, "c": 3.817}, "sites": [["Zr", "4g", 0.1742, 0.6742, 0], ["V", "2b", 0, 0, 0.5], ["Si", "4h", 0.372, 0.872, 0.5]], "relaxed_in": "r²SCAN", "starting_structure": "a calculated one from the Alexandria database"}, "values": {"is_altermagnet": false, "largest_spin_moment_within_a_sphere_μB": 1.38, "best_other_order_less_best_altermagnet_meV_per_magnetic_atom": -61}, "ground_state": {"method": "r²SCAN", "program": "dft", "energy_above_hull_meV_per_atom": 57, "magnetic_order": "antiferromagnetic"}, "notes_on_the_results": {"notes": ["In the calculated order, spins are opposed in all of the V–V pairs at 3.82 Å and in half at 4.74 Å. The real crystal's pattern can be another.", "It isn't an altermagnet, since a translation takes one spin's atoms to the other's, which makes the two spins' bands the same at every k-point. Of the orders that were searched, the best altermagnet lies 61 meV per V higher. That compares the best order of each sort on the structure and k-points of the search's rougher runs, and so leaves out what each gains by relaxing."]}}